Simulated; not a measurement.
{"formula": "Nb3W4Mo4", "space_group": "C2/m", "property": "relaxed structure and formation energy", "method": {"name": "r²SCAN", "program": "dft", "known_error": "On alloys and other crystals with few anions or none in our tests, it missed measured formation enthalpies by 0.05 eV per atom and volumes by 1.5% on average. Its competing phases and elements may have used any of our builds. Put on one zero, their energies agreed within 0.13 meV per atom in nine of ten, but about one magnetic run in fifty ended in another state."}, "notes": ["A learned potential took the relaxation's first steps, and DFT finished it. No distortion of lower symmetry was looked for, except any that an order of spins or orbitals brings, so the crystal may be unstable against one.", "The values with spin–orbit coupling rest on a further run, with no atom moved. All the others leave it out.", "The hull is built from a list of measured and predicted phases of these elements, in the same method. Most of those were relaxed by a learned potential and then loosely by DFT, which in a few left the potential's cell as it was.", "In our tests the cohesive energies of 22 transition metals missed by 0.4 eV per atom on average, and a compound carries its elements' errors in proportion.", "The states at the Fermi level are averaged over about 0.1 eV.", "A label such as Nb1 counts that element's sites, in the structure's order.", "The formation energy is relative to bcc Nb, bcc W and bcc Mo.", "Our list of phases has no other structure of this formula, so none was compared."], "structure": {"cell": {"a": 28.767, "b": 4.507, "c": 2.768, "beta": 93.77}, "sites": [["Nb", "2a", 0, 0, 0], ["Nb", "4i", 0.3628, 0, 0.905], ["W", "4i", 0.0912, 0, 0.7182], ["W", "4i", 0.272, 0, 0.1868], ["Mo", "4i", 0.1828, 0, 0.4535], ["Mo", "4i", 0.4542, 0, 0.6329]], "relaxed_in": "r²SCAN", "before_relaxation": {"source": "a calculated one from the Alexandria database", "space_group": "C2/m", "cell": {"a": 28.848, "b": 4.529, "c": 2.784, "beta": 93.77}, "sites": [["Nb", "2a", 0, 0, 0], ["Nb", "4i", 0.3629, 0, 0.9046], ["W", "4i", 0.0911, 0, 0.7195], ["W", "4i", 0.272, 0, 0.186], ["Mo", "4i", 0.1827, 0, 0.454], ["Mo", "4i", 0.4542, 0, 0.6327]]}}, "values": {"formation_energy_eV_per_atom": -0.065, "energy_above_hull_meV_per_atom": 34, "cohesive_energy_eV_per_atom": 6.76, "band_gap_eV": 0.0, "states_at_fermi_level_per_eV_per_atom": 0.44, "unenhanced_sommerfeld_coefficient_mJ_per_K2_per_mol_of_atoms": 1.05, "density_g_per_cm3": 12.96, "volume_Å3_per_atom": 16.28, "magnetic_order": "none", "formation_energy_with_spin_orbit_eV_per_atom": -0.058, "band_gap_with_spin_orbit_eV": 0.0, "states_at_fermi_level_with_spin_orbit_per_eV_per_atom": 0.44, "dimensions_of_bonding": 3, "is_polar": false, "nearest_neighbours_Å": {"W–Mo": 2.72, "Nb–Mo": 2.76, "Nb–Nb": 2.77}, "neighbours": {"Nb1": "2 Nb at 2.77 Å, 8 Mo (4 at 2.77 and 4 at 3.19 Å) and 4 W (2 at 2.78 and 2 at 3.18 Å)", "Nb2": "6 Mo (2 at 2.76, 1 at 2.78 and 3 at 3.20 Å), 2 Nb at 2.77 Å and 6 W (3 at 2.78 and 3 at 3.18 Å)", "W1": "6 Mo (3 at 2.75 to 2.78 and 3 at 3.21 to 3.22 Å), 2 W at 2.77 Å and 6 Nb (3 at 2.78 and 3 at 3.18 Å)", "W2": "6 Mo (3 at 2.72 to 2.76 and 3 at 3.16 to 3.20 Å), 6 W (2 at 2.75, 2 at 2.77 and 2 at 3.16 Å) and 2 Nb at 2.78 and 3.18 Å", "Mo1": "8 W (4 at 2.72 to 2.78 and 4 at 3.16 to 3.22 Å), 4 Nb (2 at 2.76 and 2 at 3.20 Å) and 2 Mo at 2.77 Å", "Mo2": "4 W (2 at 2.75 and 2 at 3.21 Å), 4 Mo (2 at 2.77, 1 at 2.78 and 1 at 3.22 Å) and 6 Nb (3 at 2.77 to 2.78 and 3 at 3.19 to 3.20 Å)"}, "lowest_mixture_of_other_formulas": [{"formula": "NbWMo2", "space_group": "Fm-3m", "share_of_atoms": 0.493, "formation_energy_eV_per_atom": -0.107, "structure_is_from": "OQMD"}, {"formula": "Nb3W2Mo3", "space_group": "Immm", "share_of_atoms": 0.312, "formation_energy_eV_per_atom": -0.117, "structure_is_by_analogy": true}, {"formula": "NbW5", "space_group": "Cmmm", "share_of_atoms": 0.195, "formation_energy_eV_per_atom": -0.05, "structure_is_from": "Alexandria"}], "energy_above_that_mixture_meV_per_atom": 34}, "notes_on_the_results": {"notes": ["No lower state came from starting with parallel or opposed spins."]}, "run_times": {"relaxation_and_ground_state": ["The learned potential PET-MAD, first guess at the structure, which DFT may not use (11 atoms): 14 s on 4 vCPUs (AMD EPYC).", "r²SCAN single point, 5 runs (11 atoms): from 15 s (192 k-points, light settings) to 18 s (200 k-points, light settings) on 4 vCPUs (AMD EPYC), summing to 81 s.", "r²SCAN single point, 9 runs: from 8 s (11 atoms, 176 k-points, spin-polarised, light settings) to 34 s (22 atoms, 110 k-points, spin-polarised, light settings) on 16 vCPUs (AMD EPYC), summing to 2.3 min.", "r²SCAN relaxation, 2 runs (11 atoms): 14 s (216 k-points, 6 steps) and 26 s (504 k-points, 5 steps) on 16 vCPUs (AMD EPYC).", "r²SCAN single point with band energies (11 atoms, 240 k-points, bands at 351 k-points): 22 s on 16 vCPUs (AMD EPYC).", "r²SCAN single point with density of states (11 atoms, 98 k-points, 784-point k-mesh for the density of states): 14 s on 16 vCPUs (AMD EPYC).", "r²SCAN+SOC single point with density of states (11 atoms, 98 k-points, 784-point k-mesh for the density of states): 38 s on 16 vCPUs (AMD EPYC).", "Together these used 74 vCPU-minutes."]}}